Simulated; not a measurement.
{"formula": "Ca2RuIr3Ga4", "space_group": "P-4m2", "property": "optical response and colour of a metal", "method": {"name": "r²SCAN", "program": "dft", "known_error": "In our tests on 21 metals, its reflectance near 633 nm missed the measured one by 4 percentage points in the median, but by 19 to 28 in copper, TiN and AuAl₂, and in an earlier test by 38 in VN."}, "notes": ["The spectrum is that of independent particles, without local fields or spin–orbit coupling. The free electrons' damping isn't calculated, but taken as 0.1 eV. The transitions between bands are smeared by 0.1 eV, and their lifetimes, which would smooth peaks and dips, are left out.", "A reflectance is a flat surface's at normal incidence, and the colour is that of its mirror reflection in daylight. They and ε are means over polarisations. The film is free-standing and has that mean ε, and the sunlight is AM1.5G. The sphere is far smaller than the wavelength, and a value for a range is a mean over photon energy.", "The lowest plasmon is taken as the first energy at which ε₁ rises through zero with an ε₂ under 2, or under 5 if that zero is sharp. The strongest peak of energy loss can lie far higher. Over 8 eV ε₁ often grazes zero, so the plasmon can be many eV wide, and another zero could have counted. Its energy hasn't been tested against measurement."], "structure": {"cell": {"a": 4.248, "c": 10.077}, "sites": [["Ca", "2g", 0, 0.5, 0.2377], ["Ru", "1a", 0, 0, 0], ["Ir", "1b", 0.5, 0.5, 0], ["Ir", "2g", 0, 0.5, 0.6284], ["Ga", "1c", 0.5, 0.5, 0.5], ["Ga", "1d", 0, 0, 0.5], ["Ga", "2g", 0, 0.5, 0.8737]], "relaxed_in": "r²SCAN", "starting_structure": "a calculated one from the Alexandria database"}, "values": {"unscreened_plasma_energy_of_free_electrons_eV": 3.7, "least_unscreened_plasma_energy_over_polarisations_eV": 2.01, "polarisation_of_plasmon_and_onset": "across c", "lowest_plasmon_eV": 13.78, "interband_onset_eV": null, "reflectance_percent": {"450 nm": 57, "550 nm": 60, "633 nm": 63, "650 nm": 63}, "permittivity_at_633_nm": {"ε1": -7.4, "ε2": 23}, "interband_ε2": {"0.5 eV": 57, "0.75 eV": 50, "1 eV": 40, "1.25 eV": 34, "1.5 eV": 29, "2 eV": 22, "3 eV": 11, "5 eV": 4.7}, "plasmonic_quality_−ε1/ε2_at_633_nm": 0.33, "colour_CIELAB": {"L*": 82, "a*": 1, "b*": 3, "C*": 3}, "sunlight_absorbed_by_an_opaque_piece_percent": 37, "daylight_through_a_10_nm_film_percent": 23, "width_of_hyperbolic_range_eV": 0.0, "absorption_of_a_small_sphere_in_water_um2_per_um3": {"400 to 700 nm": 17, "700 to 1350 nm": 4.5}, "mean_interband_ε2_from_800_to_2500_nm": 41}, "ground_state": {"method": "r²SCAN", "program": "dft", "energy_above_hull_meV_per_atom": 45, "magnetic_order": "none"}, "notes_on_the_results": {"notes": ["The free electrons' plasma energy is 3.70 eV (4.3 across c and 2.0 along c). The plasmon is given for light polarised across c, where the crystal conducts best. That polarisation's ε₁ first rises through zero at 5.62 eV, but with an ε₂ of 3.6 that is too damped to count as a plasmon. With such a loss a zero counts only if its width is under a fifth of its energy, and this one's width is 1.54 eV. The lowest zero that is sharp, or has little loss, is the plasmon at 13.78 eV. By axis, the lowest plasmons are: none under 8 eV (a zero at 5.62 eV is too damped) across c and 6.70 eV (a zero at 0.22 eV is too damped) along c.", "For light polarised across c, the ε₂ of the transitions between bands is already over 1 at 0.3 eV, the lowest energy that is looked at, so no onset is given. A clear window, in which it stays under 1 just above the plasmon, is looked for only where the plasmon lies under 5 eV.", "The absorption of a small sphere of it in water has no strong, clear peak between 0.5 and 5 eV, but rises to 87 μm² per μm³ by 5 eV. The sphere's plasmon needs ε₁ near −3.5 and a small ε₂.", "From 5.62 eV to 6.69 eV, ε₁ is negative for one polarisation and positive for another, and that is the widest of several such stretches. But to count as hyperbolic it has to be larger in size than ε₂ in both, and no such range is 0.05 eV wide. Within that stretch it comes nearest at 6.18 eV, where ε is 0.90 + 4.0i across c and −0.99 + 4.4i along c."]}, "run_times": {"this_property": ["r²SCAN single point with independent-particle optics (10 atoms, 294 k-points, 147-point k-mesh for the optics, 156 bands, k·p interpolation between the k-points): 2.0 min on 4 vCPUs (AMD EPYC)."]}}